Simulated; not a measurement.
{"formula": "Ag3CrCl7", "space_group": "Cm", "property": "band gap", "method": {"name": "HSE06, without phonons or spin–orbit coupling", "program": "dft", "known_error": "In our tests HSE06 and r²SCAN disagreed on which magnets are half-metals, as on Co₂MnSi and Co₂FeSi, and we have no test of one spin's gap against measurement."}, "notes": ["HSE06 exaggerates a metal's splitting of the spins, and can make a half-metal of one that really has no such gap, or no moments.", "The calculation keeps the crystal's symmetry, so it could miss a gap that needs orbitals or charges to order, or atoms to pair.", "The remaining notes are on the crystal's structure and ground state.", "r²SCAN+U+rVV10 can choose the wrong magnetic order, or give one to a crystal that really has none."], "caution": "Some of these results are doubtful; see the notes after them.", "values": {"band_gap_eV": 0.0, "gap_of_one_spin_eV": 3.82, "sizes_of_the_largest_moments_within_atomic_spheres_μB": {"Cr": 2.74, "Ag": 0.22, "Cl": 0.16}}, "structure": {"cell": {"a": 10.02, "b": 8.253, "c": 7.186, "beta": 117.72}, "sites": [["Ag", "2a", 0, 0, 0], ["Ag", "4b", 0.0687, 0.2373, 0.5401], ["Cr", "2a", 0.437, 0, 0.8297], ["Cl", "2a", 0.2194, 0, 0.8735], ["Cl", "2a", 0.6524, 0, 0.7496], ["Cl", "2a", 0.9385, 0, 0.3174], ["Cl", "4b", 0.0512, 0.3027, 0.0807], ["Cl", "4b", 0.3282, 0.2009, 0.5618]], "relaxed_in": "r²SCAN+U+rVV10 (U = 1 eV on Cr)", "starting_structure": "a calculated one from the Alexandria database"}, "ground_state": {"method": "r²SCAN+U+rVV10", "program": "dft", "energy_above_hull_meV_per_atom": 79, "band_gap_eV": 0.0, "magnetic_order": "ferromagnetic", "kind_of_order_is_decided_in_this_method": false}, "notes_on_the_results": {"notes": ["The bands touch, cross or nearly do, so any gap is under 0.05 eV.", "The band edges aren't followed once the gap has closed, so how far the bands overlap or have crossed is unknown.", "It is a half-metal in HSE06: the minority spin has a gap of 3.82 eV, with the Fermi level about 0.2 eV above the gap's lower edge.", "In r²SCAN+U+rVV10 it isn't a half-metal.", "HSE06's run for the gap ends with other moments than the ground state's: the net moment per formula unit goes from 2.66 to 2.00 μB.", "The remaining notes are on the crystal's structure and ground state.", "The magnetic order is undecided, since the lowest states are too close to rank with confidence.", "The ground state's Fermi level lies about 0.5 eV below a gap of about 1.1 eV, with 1 hole between them for every 11 atoms.", "The crystal comes out as a metal with its U, which suits insulators: a U favours moments, and an order of charges or orbitals that would open a gap can be missed."]}, "run_times": {"this_property": ["HSE06 single point with band energies, 2 runs (11 atoms, 60 k-points, bands at 13 k-points, spin-polarised): 1.8 to 2.2 min each on 16 vCPUs (Intel Xeon).", "PBEsol+U single point, 6 runs (11 atoms, 12 k-points, spin-polarised): 13 to 21 s each on 4 vCPUs (Intel Xeon), summing to 1.8 min.", "PBEsol+U search for the lowest filling of the orbitals (11 atoms, 12 k-points, spin-polarised, light settings): 16 s on 4 vCPUs (Intel Xeon).", "Together these used 72 vCPU-minutes."]}}